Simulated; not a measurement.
{"formula": "Sb2Te2Se", "space_group": "R-3m", "property": "Raman spectrum", "method": {"name": "harmonic modes at Γ, from force constants by displacements in r²SCAN+rVV10, and Raman tensors by perturbation theory in r²SCAN, with Placzek's formula for a powder's areas at 532 nm and 300 K, off resonance", "program": "The DFT code, with our own scripts for the modes, their symmetries and their areas", "known_error": "In our tests on 40 insulators, half of 110 measured Raman lines were met within 1.4%, and nine in ten within 7%."}, "notes": ["Strongest means of largest area. Widths aren't calculated, and a narrow line may stand taller.", "The values leave out spin–orbit coupling.", "The remaining notes are on the crystal's structure and ground state.", "The ground state's two gaps alone don't show whether spin–orbit coupling has inverted the bands.", "Without spin–orbit coupling, a narrow gap in r²SCAN+rVV10 of a compound of Sb, Te, Hg or Tl can be too wide as well as too narrow.", "With spin–orbit coupling a gap in r²SCAN+rVV10 is usually too narrow, unless the bands are inverted, so it needn't be nearer the real one than the gap without."], "caution": "Some of these results are doubtful; see the notes after them.", "values": {"lines_allowed_by_symmetry": 4, "strongest_line_cm-1": null, "strongest_line_percent_of_area": null, "strongest_line_efficiency_1e-9_per_cm_per_sr": null, "total_efficiency_1e-9_per_cm_per_sr": null, "lines": [{"frequency_cm-1": 44, "symmetry": "Eg", "area_percent_of_strongest": null, "kinetic_energy_and_motion": "Sb 60%, Te 40%"}, {"frequency_cm-1": 70, "symmetry": "A1g", "area_percent_of_strongest": null, "kinetic_energy_and_motion": "Te 63%, Sb 37%"}, {"frequency_cm-1": 119, "symmetry": "Eg", "area_percent_of_strongest": null, "kinetic_energy_and_motion": "Te 60%, Sb 40%; stretches Sb–Te"}, {"frequency_cm-1": 184, "symmetry": "A1g", "area_percent_of_strongest": null, "kinetic_energy_and_motion": "Sb 63%, Te 37%; stretches Sb–Te"}], "optical_modes_by_where_symmetry_allows_them": {"Raman": "2A1g + 2Eg", "infrared": "2A2u + 2Eu"}, "mean_electronic_permittivity": null}, "structure": {"cell": {"a": 4.199, "c": 30.501}, "sites": [["Sb", "6c", 0, 0, 0.3919], ["Te", "6c", 0, 0, 0.218], ["Se", "3a", 0, 0, 0]], "relaxed_in": "r²SCAN+rVV10", "starting_structure": "a measured one from the Crystallography Open Database"}, "ground_state": {"method": "r²SCAN+rVV10", "program": "dft", "energy_above_hull_meV_per_atom": 0, "magnetic_order": "none"}, "notes_on_the_results": {"notes": ["In r²SCAN+rVV10 the crystal has almost no gap, so any laser would be in resonance.", "In r²SCAN+rVV10 the least direct gap is only 0.19 eV, which is too small for us to rely on a response of third order. So the lines' areas, the permittivity and any longitudinal frequency are unsettled, and nothing that rests on them counts as a value.", "Its lines under 50 cm⁻¹ aren't counted among the strongest, in the shares or in the efficiencies. They lie close to the laser's own line, and their areas go nearly as the inverse square of an unsure frequency. As calculated, and in percent of the strongest line above 50 cm⁻¹, the area is 12 at 44 cm⁻¹.", "By the unsettled areas, the line of largest area above 50 cm⁻¹, at 119 cm⁻¹ and of symmetry Eg, has an efficiency of 1437096 × 10⁻⁹ per cm and steradian, and 75% of the area of all the lines above 50 cm⁻¹. Together, they have 1916364 in the same unit.", "The Raman tensors hadn't quite settled with the k-points and the real-space grids. The DFT code bounds their error by 24% of the largest entry, and a strength goes as their square.", "With a least direct gap of only 0.19 eV in r²SCAN+rVV10, the Raman strengths are rough, and in our test a gap of 1.2 eV gave ZnO the wrong strongest line. They grow fast as a gap narrows, so any error in the gap shows in them, and a laser of 2.33 eV that is near the real gap, or above it, gives other strengths, by resonance.", "A separate calculation of its harmonic spectrum, by frozen waves, found no imaginary mode at its own wavevectors.", "The remaining notes are on the crystal's structure and ground state.", "Learned potentials relaxed some other structures of this formula and put them higher, and DFT didn't calculate them, so one may still be lower."]}, "run_times": {"this_property": ["r²SCAN+rVV10 finite-difference Γ-point phonons with their ground state, 2 runs (5 atoms): 93 s (1,058 k-points) and 1.8 min (338 k-points) on 16 vCPUs (AMD EPYC).", "r²SCAN DFPT Raman tensors and χ⁽²⁾ with their ground state (5 atoms, 6×6×6 k-mesh, 14×14×14 non-uniform k-mesh for the field's response in a reduced basis): 3.9 h on 16 vCPUs (Intel Xeon).", "r²SCAN DFPT Raman tensors and χ⁽²⁾ with their ground state, out of memory (5 atoms, 169 k-points): 4.7 min on 32 vCPUs (AMD EPYC).", "Together these used 66 vCPU-hours."]}}